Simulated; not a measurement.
{"formula": "Sc2TiRh5B2", "space_group": "P4/mbm", "property": "vacancy", "of": {"defect": "Rh vacancy", "site": ["Rh", "2c", 0, 0.5, 0.5], "charge": 0}, "method": {"name": "r²SCAN supercell, relaxed in a fixed cell", "program": "dft", "known_error": "In 25 pure metals the vacancy's energy was 0.3 eV from the measured one on average and up to 1.1 eV off; no alloy or metallic compound was checked, and of magnetic compounds only two oxides, whose O vacancies were 0.3 and 0.9 eV too high."}, "notes": ["It is in a supercell of 60 atoms that repeats every 9.3 Å.", "In the compound the chemical potential of Rh is at most its element's, and wherever it is lower, the vacancy costs less by as much.", "An element's sites are numbered in the order in which the structure lists them."], "structure": {"cell": {"a": 9.279, "c": 3.109}, "sites": [["Sc", "4g", 0.1743, 0.6743, 0], ["Ti", "2a", 0, 0, 0], ["Rh", "2c", 0, 0.5, 0.5], ["Rh", "8j", 0.0712, 0.2175, 0.5], ["B", "4g", 0.3773, 0.8773, 0]], "relaxed_in": "r²SCAN", "starting_structure": "a calculated one from the Materials Cloud three-dimensional crystals database, as copied in the data set Massive Atomic Diversity"}, "values": {"formation_energy_with_its_atom_put_in_its_element_eV": 2.54, "the_same_with_no_atom_moved_eV": 2.91, "element_as": "fcc Rh (space group Fm-3m)", "change_of_net_moment_muB": 0.0}, "ground_state": {"method": "r²SCAN", "program": "dft", "energy_above_hull_meV_per_atom": 0, "magnetic_order": "none"}, "notes_on_the_results": {"notes": ["Of the sites that DFT relaxed, the cheapest is Rh1.", "Relaxing moves the nearest atoms: 4 B by 0.03 Å inwards.", "A learned potential (PET-OMat) gave DFT its first guesses, and found no other low minimum by pushing the atoms around this vacancy. Also relaxed: Rh2, 0.43 eV higher (its largest move is Ti's 0.13 Å). That comparison is only on the relaxation's coarser k-points."]}, "run_times": {"this_property": ["The learned potential PET-OMat, relaxations of a supercell with a vacancy (59 atoms, 2 defect positions): 27 s on 16 vCPUs (Intel Xeon).", "r²SCAN relaxation in a fixed cell, 3 runs (3×3×3 k-mesh): from 24 s to 56 s (both of those: 59 atoms, 4 steps) on 16 vCPUs, summing to 2.1 min.", "r²SCAN single point, 8 runs: from 11 s (20 atoms, 600 k-points) to 3.2 min (59 atoms, 200 k-points) on 16 vCPUs, summing to 9.7 min.", "r²SCAN single point (20 atoms, 81 k-points): 7 s on 4 vCPUs (AMD EPYC).", "Together these used 3.3 vCPU-hours.", "Its runs, timed or not, include those on the perfect crystal, but not any shared ones behind its element's energy."]}}